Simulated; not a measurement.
{"material": "amorphous Co₈₄Nb₁₆", "nominal_atomic_percent": {"Co": 84.0, "Nb": 16.0}, "how_its_cells_were_made": "The learned potential PET-OMat-S 1.0 cooled 4 melts of about 100 atoms (starting temperature 1800 to 2000 K) at 15 to 140 K/ps, with its pressure corrected to DFT's, to 45% of their starting temperature, and then to 300 K in a few ps. VASP, in r²SCAN at one k-point, with collinear spin from a ferromagnetic start, then relaxed each glass's atoms and volume at 0 K. So fast a quench leaves more disorder than a real glass has, and the composition may really crystallise or unmix.", "cell": "Number 2 of 4. One cell's values scatter about the glass's.", "atoms_in_the_cell": {"Co": 84, "Nb": 16}, "structure": {"method": "A learned potential's quench, relaxed in r²SCAN by VASP.", "cubic_cell_side_angstrom": 10.619, "positions_angstrom": {"Co": [[5.25, 7.82, 9.84], [2.86, 2.68, 1.45], [0.2, 7.54, 2.9], [8.13, 9.58, 6.72], [3.64, 7.9, 8.07], [7.08, 10.48, 2.01], [7.09, 8.23, 3.05], [5.41, 8.79, 1.48], [10.5, 9.34, 5.37], [10.45, 1.71, 8.72], [6.41, 6.05, 8.57], [1.92, 8.71, 6.72], [2.08, 4.24, 3.59], [6.3, 1.54, 3.76], [10.12, 5.33, 7.25], [9.6, 6.02, 0.89], [1.71, 6.51, 7.63], [4.19, 2.79, 3.4], [4.07, 0.7, 4.44], [5.2, 2.52, 5.87], [9.67, 0.71, 6.49], [2.18, 1.6, 8.99], [3.18, 8.77, 10.6], [3.07, 6.83, 5.74], [2.82, 6.39, 9.92], [3.63, 4.87, 1.92], [5.2, 1.15, 8.18], [6.49, 1.61, 10.44], [5.12, 5.54, 10.53], [9.72, 3.03, 6.95], [6.69, 6.31, 4.52], [1.89, 0.03, 5.11], [9.17, 8.96, 1.84], [8.78, 7.87, 4.95], [6.11, 0.35, 5.92], [3.43, 0.6, 6.76], [5.04, 10.3, 10.36], [1.38, 8.45, 9.13], [5.86, 6.0, 2.32], [8.7, 6.67, 3.01], [8.96, 2.77, 3.6], [2.04, 4.54, 6.2], [2.77, 0.49, 0.55], [1.24, 2.0, 6.73], [9.7, 8.17, 10.23], [8.75, 6.14, 9.11], [6.56, 8.58, 5.35], [5.55, 9.83, 3.69], [7.79, 2.3, 5.62], [5.33, 6.98, 6.39], [3.15, 10.17, 8.81], [8.95, 1.68, 10.42], [3.54, 2.91, 7.51], [9.79, 3.96, 9.5], [2.34, 6.54, 3.1], [5.65, 3.49, 8.84], [3.87, 7.03, 1.36], [3.39, 3.97, 10.1], [4.79, 0.87, 1.9], [1.22, 7.66, 0.87], [4.61, 7.6, 3.83], [6.21, 4.6, 6.4], [0.27, 3.61, 5.0], [0.66, 2.69, 2.67], [7.89, 4.66, 2.36], [4.08, 9.13, 5.66], [6.44, 3.81, 3.97], [10.36, 4.97, 3.06], [7.7, 8.22, 8.75], [9.4, 10.21, 8.65], [0.46, 9.89, 3.02], [0.98, 10.49, 7.7], [9.61, 3.46, 1.27], [2.69, 2.52, 5.13], [2.25, 1.04, 2.95], [7.84, 6.7, 6.78], [9.73, 0.91, 1.96], [4.23, 1.9, 10.1], [0.4, 6.25, 9.55], [0.86, 2.42, 0.2], [7.61, 2.11, 1.84], [7.94, 4.23, 7.77], [0.04, 1.27, 4.45], [1.97, 8.42, 4.42]], "Nb": [[7.32, 7.15, 0.56], [4.05, 5.34, 7.89], [8.6, 4.83, 5.11], [1.39, 4.04, 8.57], [8.39, 10.54, 4.16], [5.51, 3.43, 1.4], [4.31, 5.02, 4.65], [7.53, 4.27, 10.39], [10.04, 7.91, 7.56], [1.29, 4.93, 0.97], [0.53, 6.41, 5.15], [7.72, 10.0, 10.39], [0.48, 10.29, 0.13], [3.0, 9.33, 2.45], [7.63, 1.64, 8.1], [5.73, 9.32, 7.84]]}}, "density": {"method": "The volume that VASP's r²SCAN gave after the learned potential's quench.", "known_error": "Against 31 measured amorphous metals it was 3% high on average, and its root-mean-square error in a change was 9%.", "g_per_cm3": 8.93}}